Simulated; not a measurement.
{"formula": "NaBa4CuO4(CO3)2", "space_group": "I-42m", "property": "electronic permittivity and Born charges", "method": {"name": "HSE06 perturbation theory, with the ions held, on the structure from r²SCAN", "program": "dft", "known_error": "In our tests of HSE06 on 19 crystals without moments, the electronic permittivity was typically 2% from the measured one, and at worst 35% too low."}, "notes": ["The indices and the reflectance, at normal incidence, hold well below the gap and above the vibrations, and the polarisability is by Clausius and Mossotti's relation. A single permittivity is a mean over directions, and the single index and the reflectance follow from the mean electronic permittivity. The principal indices are listed lowest first, and the birefringence is their spread.", "Tensors have x along a and y in the plane of a and b, and a Born tensor is that of the atom at its site's listed position, with a row for each direction of the field. An element's sites are numbered in the structure's order.", "The structure's stability wasn't tested in HSE06.", "The remaining notes are on the crystal's structure and ground state.", "In our tests on oxides and fluorides of Cu or Ag that is beyond divalent, the gap in r²SCAN was typically 45 to 65% narrower than HSE06's, which may itself be too wide."], "values": {"electronic_permittivity": 3.33, "refractive_index": 1.83, "principal_refractive_indices": [1.785, 1.846, 1.846], "birefringence": 0.06, "reflectance_below_the_gap": 0.085, "electronic_polarisability_Å3_per_formula_unit": 27.3, "electronic_permittivity_tensor": [[3.41, 0, 0], [0, 3.41, 0], [0, 0, 3.19]], "born_charges_e": [{"site": "Na", "mean": 1.29, "tensor": [[1.38, 0, 0], [0, 1.38, 0], [0, 0, 1.1]]}, {"site": "Ba", "mean": 2.68, "tensor": [[3.06, 0.07, 0], [-0.03, 2.2, 0], [0, 0, 2.78]]}, {"site": "Cu", "mean": 1.25, "tensor": [[1.8, 0, 0], [0, 1.8, 0], [0, 0, 0.16]]}, {"site": "C", "mean": 2.31, "tensor": [[1.8, 1.46, 0], [1.46, 1.8, 0], [0, 0, 3.31]]}, {"site": "O1", "mean": -1.75, "tensor": [[-1.31, -0.12, 0], [-0.12, -1.31, 0], [0, 0, -2.61]]}, {"site": "O2", "mean": -1.7, "tensor": [[-1.67, -0.54, -0.52], [-0.54, -1.67, -0.52], [-0.48, -0.48, -1.76]]}, {"site": "O3", "mean": -1.9, "tensor": [[-2.01, -0.24, -0.04], [-0.24, -2.01, -0.04], [-0.01, -0.01, -1.68]]}]}, "structure": {"cell": {"a": 5.826, "c": 15.427}, "sites": [["Na", "2a", 0, 0, 0], ["Ba", "8h", 0, 0.5, 0.1173], ["Cu", "2b", 0, 0, 0.5], ["C", "4e", 0, 0, 0.2322], ["O", "4e", 0, 0, 0.148], ["O", "8i", 0.1367, 0.1367, 0.2722], ["O", "8i", 0.2229, 0.2229, 0.5024]], "relaxed_in": "r²SCAN", "starting_structure": "a calculated one from the Materials Project"}, "ground_state": {"method": "r²SCAN", "program": "dft", "energy_above_hull_meV_per_atom": 0, "magnetic_order": "none"}, "run_times": {"this_property": ["HSE06 single point (18 atoms, 3×3×3 k-mesh): 31 s on 16 vCPUs (Intel Xeon).", "HSE06 DFPT permittivity and Born charges with their ground state (18 atoms, 3×3×3 k-mesh, further k-points of its own for the field's response): 86 s on 16 vCPUs (Intel Xeon).", "Together these used 31 vCPU-minutes."]}}